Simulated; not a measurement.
{"formula": "YAl3N4", "space_group": "Cm", "property": "point defect", "of": {"defect": "interstitial Fe"}, "method": {"name": "DD-RSH-CAM supercell at one k-point, with the atoms relaxed from where r²SCAN left them after a search in PBEsol, and corrected for its size", "program": "VASP 6.6.1, with our DFT code for the band gap and the permittivities, and pydefect 0.10.1 for the correction", "known_error": "Only four levels of V to Ni in semiconductors were checked, which were 0.5 eV from measured ones on average and up to 1.2; those tests had no relaxation in the hybrid. This method failed a later check on impurities of many sorts, though it would have passed without the cases in Ge. It missed 6 of 24 measured levels, and we allowed at most a fifth. With each missed one put at a band edge, it was off by 19% of the gap on average, and a guess of mid-gap by 28%. That leaves out 82 more, which it hadn't settled or hadn't been run for. Of the 17 in hosts other than Ge it missed 3, and was off by 14%, against that guess's 25%."}, "notes": ["Charges from +4 to −4 were calculated, in a supercell of 72 atoms whose images lie 9.8 Å apart. There, at one mean-value k-point, away from Γ, VASP relaxed 107 defect structures with PBEsol, and then, with r²SCAN, the best at each charge that the defect held. A relaxation stops, often at its first step in the second functional, once it is predicted to gain under 4 meV more in the first or 8 meV in the second, and that gain is counted. One that runs out of steps may have up to 50 meV left. The size correction (after Kumagai and Oba) uses a static permittivity of 9.6 to 11.5 by axis.", "Only its likeliest places were calculated, so a lower one may have been missed.", "The remaining notes are on the crystal's structure and ground state.", "The gap in r²SCAN is typically 20 to 30% too narrow, by our tests."], "caution": "Some of these results are doubtful; see the notes after them.", "values": {"stable_charges": null, "transition_levels": null}, "structure": {"cell": {"a": 11.845, "b": 3.27, "c": 5.734, "beta": 118.32}, "sites": [["Y", "2a", 0, 0, 0], ["Al", "2a", 0.236, 0, 0.8851], ["Al", "2a", 0.4981, 0, 0.4855], ["Al", "2a", 0.7509, 0, 0.4139], ["N", "2a", 0.0531, 0, 0.6809], ["N", "2a", 0.3038, 0, 0.2897], ["N", "2a", 0.5733, 0, 0.2668], ["N", "2a", 0.7878, 0, 0.784]], "relaxed_in": "r²SCAN", "starting_structure": "an ordered model of a disordered alloy, made by putting other elements into a structure from the Materials Project or the Crystallography Open Database and relaxing it with the learned potential PET-OMat"}, "ground_state": {"method": "r²SCAN", "program": "our DFT code", "energy_above_hull_meV_per_atom": 276, "magnetic_order": "none"}, "notes_on_the_results": {"notes": ["The defect's levels aren't settled, since at a charge of +4 the whole cell rearranged. Started from the same rearrangement, the perfect supercell gains nothing that matters in PBEsol, so the rearrangement is the defect's own, and reaches too far for this cell. The study goes on without counting those runs of the defect, so none of the numbers below is settled.", "VASP then relaxed the perfect cell and ten of the defect's structures in DD-RSH-CAM, on the same lattice. The perfect cell's atoms moved by up to 0.01 Å, which gained 0.05 eV, and the defect's structures were given the same moves beforehand. The valence-band top is the perfect cell's highest level, moved by r²SCAN's step from its k-point to the true top. The gap of 4.30 eV is DD-RSH-CAM's by our DFT code on r²SCAN's structure, plus the 0.05 eV by which relaxing widened it at the cell's k-point. DD-RSH-CAM's share of exact exchange falls from 100% at short range to 20% at long range, which is the inverse of the crystal's electronic permittivity, and is half way between at 0.4 Å.", "Its levels in DD-RSH-CAM aren't settled, since not every run finished soundly.", "Counting from the valence-band top, the study from r²SCAN's energies, in HSE06's gap of 3.7 eV, has (+3/+2) at 0.76 eV; (+2/−1) at 2.58 eV; (−1/−3) at 3.52 eV. That puts (+3/+2) 2.95 eV, (+2/−1) 1.13 eV and (−1/−3) 0.19 eV below HSE06's conduction-band bottom.", "These further numbers aren't settled. Another state at a charge of +4 isn't counted, since the whole cell rearranged before the hybrid's own relaxation. A state at a charge of −2 isn't counted, since in the hybrid even the atoms far from the defect moved a long way. If they are counted, then by DD-RSH-CAM's own states, at +4, +3, +2, +1, 0, −1, −2, −3 and −4, (+4/+3) lies 0.35 eV above the valence-band top, (+3/+2) lies 0.98 eV above the valence-band top, (+2/0) lies 1.55 eV below the conduction-band bottom, (0/−1) lies 1.08 eV below the conduction-band bottom, (−1/−3) lies 0.71 eV below the conduction-band bottom and the uncounted state at a charge of −2 misses being stable by 1.79 eV.", "No functional gave this defect settled charges or levels, so there are none to compare."]}, "run_times": {"this_property": ["Our DFT code, r²SCAN DFPT permittivity and Born charges with their ground state (8 atoms, 96 k-points, further k-points of its own for the field's response): 7 s on 16 vCPUs (AMD EPYC).", "Our DFT code, RPA@r²SCAN dielectric matrix at one q-point with its ground state (8 atoms, 6 k-points, 877 empty bands, 150 eV screening cutoff): 14 s on 4 vCPUs (AMD EPYC).", "Our DFT code, DD-RSH-CAM single point (8 atoms, 108 k-points): 27 s on 16 vCPUs (AMD EPYC).", "Our DFT code, DD-RSH-CAM's screened stand-in single point with band energies (8 atoms, 108 k-points, bands at 3 k-points): 41 s on 16 vCPUs (AMD EPYC).", "Our DFT code, r²SCAN single point (8 atoms, 96 k-points): 4 s on 4 vCPUs (AMD EPYC).", "Our DFT code, HSE06 single point with band energies (8 atoms, 108 k-points, bands at 3 k-points): 39 s on 16 vCPUs (AMD EPYC).", "Our DFT code, r²SCAN single point with band energies (8 atoms, 225 k-points, bands at 4 k-points): 8 s on 4 vCPUs (AMD EPYC).", "Our DFT code, r²SCAN DFPT Γ-point phonons, permittivity and Born charges with their ground state (8 atoms, 96 k-points, further k-points of its own for the field's response): 10 s on 16 vCPUs (AMD EPYC).", "pydefect, finite-size charge corrections, 117 runs: 2 to 4 s each on 4 vCPUs (AMD EPYC), summing to 5.2 min.", "Its runs, timed or not, include those on the perfect crystal, and the semilocal search for the defect's structures."]}}